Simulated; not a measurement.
{"compound": "Mn(hmds)2(thf)2", "formula": "C20H52MnN2O2Si4", "g_per_mol": 519.9, "ligands_with_charges_guessed_from_their_bond_lengths": {"hmds": "C[Si](C)(C)[N-][Si](C)(C)C, bound by 1 N", "thf": "C1CCOC1, bound by 1 O"}, "crystal": "The start is a measured structure (at 173 K, Clifton R. Hamilton et al., 2011, doi:10.1021/ja110536t; COD 4105826). As it's used here, it's in P2_1/c and is made of molecules, with 4 C20H52MnN2O2Si4 in a primitive cell.", "method": "Plane-wave PAW DFT in VASP 6.6.1, at 520 eV, without spin–orbit coupling. rev-vdW-DF2 relaxed the crystal, with its cell and in its starting symmetry unless a mode at Γ proved clearly unstable, and the free molecule. r²SCAN-D4, r²SCAN+rVV10 and, in all but the dearest crystals, PBE0-D4 are single points on those structures. The compound is taken to stay this crystal and to evaporate whole: melting, other crystal forms, the loss of a ligand and decomposition weren't calculated, so a value doesn't show that it can be sublimed. Each molecule is in a cube that keeps it over 9 Å from its images, with a dipole correction. The crystal's k-mesh is 2×2×1 for its energies, in a primitive cell of 12.0×13.6×18.4 Å, and repeats over at least 10.5 Å for its relaxation. PBE0's exact exchange is cut off at 7 Å in both phases. No larger or smaller molecule was tried in the vapour. Its vibrations weren't calculated, so it has no vapour pressure, and the crystal's stability is untested.", "known_errors": ["In a check against measurements, rev-vdW-DF2 met our marks for enthalpies and temperatures, but missed our mark for changes between like compounds. They're mostly halides, carbonyls, cyclopentadienyls and β-diketonates, with no amide or alkoxide. Some vibrations, single points and gases' shapes were redone after its first scores.", "On 69 measured crystals the enthalpy's mean error was 13% in rev-vdW-DF2, 13% in r²SCAN-D4, 19% in r²SCAN+rVV10 and 11% in PBE0-D4, with biases of +8%, +3%, +17% and +3%. Part of that is the measurements', as two of one compound differ by 13% on average, in the 39 that have several. In rev-vdW-DF2 the change between 92 like pairs was off by 14 kJ/mol (81% of its mean size), with the right sign in 40 of the 53 changes of 10 kJ/mol or more.", "On 29, the kelvins at which a measured pressure is reached were off by 8%, 12%, 8% and 12%, in that order of methods, and the pressures by a mean 1.0, 1.6, 1.0 and 1.7 powers of ten. For the 16 metal-organics, hypothetical packings included, log10 of the calculated pressure over the measured one averaged +1.2, +1.9, +0.1 and +2.4, and 9 M(acac)3's entropies of sublimation were 12 to 20% too high, which r²SCAN+rVV10's high enthalpies offset.", "Hypothetical packings were off by 24% in 25 enthalpies and 15% in 6 temperatures, in rev-vdW-DF2. The worst temperature, ZrBr4's, was off by -44%.", "A second DFT program, our DFT code, repeated 44 early crystals' static energies on the same structures. It differed by a mean 1.5% in r²SCAN+rVV10, but was always lower in rev-vdW-DF2: by 4 to 7% for compounds with carbon, and by up to 18% for halides.", "In small crystals, 680 eV (six tested) or finer grids (five) moved the static energies by 0.6% at most. Another 3 Å on the least vacuum and the mesh's least repeat (eleven) moved them by up to 0.3%, or 2% in SbI3. A larger cell for the vibrations moved six crystals' entropies by up to 1.6%, and their lowest optical modes by up to 7%, but in 39 whose first cell had forces of over 0.04 eV/Å it moved the entropy by up to 6%, and in 17 of those a low mode by 10 to 58%. ", "For a random 30 early molecules of over 35 atoms, a longer search of the gas's shapes, from another seed, gained at most 0.6 kJ/mol (0.3% of the static energy). "], "spin": {"net_unpaired_electrons": "5", "about": "The lowest that was found in r²SCAN, for the molecule in its starting shape. It's held in both phases, with the crystal's molecules parallel.", "others_in_kJ_per_mol_above_it": {"3": 178, "1": 237}}, "sublimation": [{"change": "Mn(hmds)2(thf)2, crystal → Mn(hmds)2(thf)2, gas", "static_energy_kJ_per_mol": {"rev-vdW-DF2": 153.4, "r²SCAN-D4": 135.7, "r²SCAN+rVV10": 154.5, "PBE0-D4": 132.2, "range": "22.3 kJ/mol, 15% of their mean size"}, "enthalpy_at_298_K_kJ_per_mol_guessed_as_2RT_less": {"rev-vdW-DF2": 148.4, "r²SCAN-D4": 130.7, "r²SCAN+rVV10": 149.5, "PBE0-D4": 127.3, "range": "22.2 kJ/mol, 16% of their mean size"}}], "parts_of_the_first_static_energy_kJ_per_mol": {"parting_the_rigid_molecules_in_rev-vdW-DF2": 163.2, "their_relaxing_in_the_gas_in_rev-vdW-DF2": -9.8, "the_D4_term_of_r²SCAN-D4": 95.3, "the_D4_term_of_PBE0-D4": 147.1}, "in_rev-vdW-DF2": {"mean_bonds_Å": {"measured": {"Mn–N": 2.038, "Mn–O": 2.217}, "relaxed_crystal": {"Mn–N": 2.01, "Mn–O": 2.235}, "gas": {"Mn–N": 1.995, "Mn–O": 2.272}}, "crystal": {"density_g_per_cm3": 1.16, "short_contacts_between_molecules_Å": {"H···H": 2.17, "C···H": 2.79, "C···C": 3.53}, "space_group": "P2_1/c", "hall_symbol": "-P 2ybc", "cell_Å_and_degrees": [13.57, 12.048, 18.374, 90.0, 97.575, 90.0], "fractional_sites": "Mn 0.2594 0.5775 0.2664; Si 0.3782 0.6125 0.1251; Si 0.1645 0.5256 0.1053; Si 0.1414 0.5006 0.4004; Si 0.2453 0.3274 0.3170; O 0.2016 0.7513 0.2715; O 0.3971 0.6304 0.3376; N 0.2700 0.5752 0.1583; N 0.2156 0.4630 0.3350; C 0.1887 0.8213 0.3342; C 0.1756 0.8221 0.2076; C 0.4468 0.7387 0.3464; C 0.4507 0.5508 0.3883; C 0.2214 0.9384 0.3140; C 0.2259 0.9323 0.2302; C 0.5381 0.7211 0.4032; C 0.5077 0.6220 0.4477; C 0.3827 0.5764 0.0250; C 0.4913 0.5452 0.1786; C 0.4007 0.7677 0.1297; C 0.1267 0.6092 0.0187; C 0.0544 0.5317 0.1584; C 0.1772 0.3769 0.0746; C 0.0804 0.3821 0.4457; C 0.0344 0.5901 0.3585; C 0.2165 0.5769 0.4794; C 0.1355 0.2480 0.2690; C 0.2953 0.2460 0.4023; C 0.3467 0.3202 0.2560; H 0.2331 0.7844 0.3825; H 0.1096 0.8197 0.3426; H 0.0936 0.8306 0.1979; H 0.2020 0.7798 0.1609; H 0.3941 0.7981 0.3656; H 0.4652 0.7652 0.2925; H 0.3941 0.4955 0.4062; H 0.5016 0.5020 0.3584; H 0.2943 0.9604 0.3440; H 0.1674 0.0008 0.3275; H 0.3036 0.9313 0.2189; H 0.1882 0.0024 0.1999; H 0.6034 0.6996 0.3761; H 0.5567 0.7958 0.4367; H 0.5721 0.5781 0.4770; H 0.4587 0.6486 0.4878; H 0.4589 0.5908 0.0122; H 0.3322 0.6299 0.9884; H 0.3633 0.4894 0.0112; H 0.4986 0.5664 0.2374; H 0.5593 0.5731 0.1571; H 0.4870 0.4541 0.1741; H 0.4009 0.8007 0.1856; H 0.3432 0.8129 0.0932; H 0.4737 0.7872 0.1125; H 0.1329 0.6995 0.0283; H 0.0486 0.5914 0.9972; H 0.1722 0.5877 0.9753; H 0.0376 0.6177 0.1732; H 0.9881 0.4992 0.1236; H 0.0651 0.4828 0.2096; H 0.1837 0.3182 0.1210; H 0.2436 0.3667 0.0465; H 0.1121 0.3517 0.0356; H 0.0484 0.3182 0.4066; H 0.0186 0.4164 0.4722; H 0.1313 0.3402 0.4888; H 0.0561 0.6520 0.3195; H 0.9979 0.6338 0.4004; H 0.9782 0.5365 0.3269; H 0.2580 0.6483 0.4612; H 0.2713 0.5196 0.5092; H 0.1686 0.6077 0.5191; H 0.0983 0.2942 0.2214; H 0.0796 0.2316 0.3061; H 0.1580 0.1669 0.2488; H 0.3647 0.2832 0.4298; H 0.3126 0.1601 0.3873; H 0.2422 0.2414 0.4425; H 0.3258 0.3602 0.2023; H 0.3634 0.2319 0.2467; H 0.4159 0.3593 0.2820"}, "gas": {"Mn(hmds)2(thf)2": {"search": "The learned potential OrbMol-v2 relaxed 40 shaken starts, with any groups turned, and no other isomer tried. DFT relaxed the shape that it has in the crystal's start, and the potential's lowest. They ended within 0.3 kJ/mol.", "ligand_atoms_at_bonding_distance": "Mn has 2 N and 2 O", "dipole_D_in_r²SCAN": 7.58, "structure_Å": "Mn -0.002 0.002 0.002; Si 1.275 1.892 -2.248; Si -1.472 2.582 -1.057; Si -1.615 -1.739 2.202; Si -2.207 -2.084 -0.782; O 1.231 0.906 1.677; O 1.776 -1.395 -0.243; N -0.034 1.625 -1.159; N -1.342 -1.375 0.538; C 1.971 0.314 2.773; C 1.214 2.335 1.949; C 3.212 -1.118 -0.306; C 1.572 -2.837 -0.345; C 3.145 1.268 2.995; C 2.594 2.649 2.545; C 3.910 -2.483 -0.299; C 2.834 -3.428 0.256; C 1.000 3.253 -3.532; C 1.662 0.340 -3.263; C 2.838 2.407 -1.301; C -1.122 4.439 -0.922; C -2.452 2.140 0.497; C -2.632 2.326 -2.527; C -3.256 -2.607 2.571; C -1.657 -0.178 3.270; C -0.253 -2.872 2.882; C -4.011 -1.529 -0.870; C -2.191 -3.979 -0.746; C -1.412 -1.604 -2.430; H 2.249 -0.704 2.468; H 1.316 0.256 3.662; H 0.402 2.543 2.670; H 0.993 2.827 0.993; H 3.463 -0.506 0.574; H 3.422 -0.532 -1.213; H 0.639 -3.057 0.187; H 1.465 -3.112 -1.411; H 4.003 0.976 2.370; H 3.477 1.264 4.043; H 3.253 3.104 1.792; H 2.507 3.351 3.386; H 4.178 -2.780 -1.325; H 4.831 -2.472 0.301; H 2.991 -4.476 -0.035; H 2.788 -3.376 1.357; H 1.836 3.236 -4.252; H 0.972 4.259 -3.086; H 0.071 3.108 -4.106; H 1.727 -0.572 -2.651; H 2.610 0.456 -3.816; H 0.862 0.171 -4.004; H 3.057 1.735 -0.457; H 2.706 3.423 -0.890; H 3.725 2.430 -1.958; H -0.381 4.656 -0.134; H -2.049 4.976 -0.657; H -0.749 4.872 -1.862; H -1.901 2.392 1.419; H -3.393 2.717 0.512; H -2.712 1.070 0.547; H -2.975 1.281 -2.586; H -2.141 2.569 -3.483; H -3.526 2.967 -2.440; H -4.115 -1.977 2.291; H -3.325 -2.794 3.656; H -3.365 -3.576 2.063; H -0.820 0.505 3.064; H -1.631 -0.440 4.342; H -2.587 0.385 3.086; H 0.752 -2.447 2.727; H -0.279 -3.856 2.382; H -0.378 -3.047 3.964; H -4.085 -0.430 -0.917; H -4.588 -1.865 0.006; H -4.502 -1.937 -1.770; H -1.162 -4.375 -0.793; H -2.735 -4.380 -1.618; H -2.665 -4.393 0.157; H -1.354 -0.514 -2.577; H -2.013 -2.021 -3.256; H -0.391 -2.007 -2.537"}}}, "run_times": ["r²SCAN single point on a molecule, to choose its spin, in VASP, 3 runs (81 atoms): 104 to 548 s each on 32 vCPUs (AMD EPYC).", "rev-vdW-DF2 relaxation of a crystal and its cell in VASP (324 atoms): 10,309 s on 32 vCPUs (Intel Xeon).", "single points on a crystal, up to r²SCAN+rVV10, in VASP (324 atoms): 3,323 s on 32 vCPUs (AMD EPYC).", "single points on a crystal, up to PBE0, in VASP (324 atoms): 38,804 s on 32 vCPUs (AMD EPYC).", "rev-vdW-DF2 single point on a molecule in its crystal's shape, in VASP (81 atoms): 2,701 s on 32 vCPUs (AMD EPYC).", "a search of a molecule's shapes, with the learned potential OrbMol-v2 (81 atoms): 335 s on 8 vCPUs (AMD EPYC).", "rev-vdW-DF2 relaxation of a molecule in VASP, 2 runs (81 atoms): 1,053 to 1,952 s each on 32 vCPUs (AMD EPYC).", "single points on a molecule, up to r²SCAN+rVV10, in VASP (81 atoms): 3,821 s on 32 vCPUs (AMD EPYC).", "single points on a molecule, up to PBE0, in VASP (81 atoms): 6,182 s on 32 vCPUs (AMD EPYC)."]}